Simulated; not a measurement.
{"formula": "CaGaSn", "space_group": "P6_3/mmc", "property": "surface energy and work function", "of": {"face": "(1 0 -1 0)", "termination": "0.5 Ca (out of 2 Ca), with Ga (out of GaSn) at 1.29 Å, Sn (out of GaSn) at 2.58 Å, 1.5 Ca (out of 2 Ca) at 3.87 Å and GaSn at 5.16 Å beneath it as cut"}, "method": {"name": "r²SCAN on a slab", "program": "dft", "known_error": "In our r²SCAN tests, work functions were 0.2 eV too low on average and up to 0.7 (37 faces of 16 crystals), and five elements' mean surface energies within 21% of measurement; compounds' are untested."}, "notes": ["The surface stress is rough: in our test on one face of a metal, it went from 0.8 to 1.9 N/m with the mesh and the thickness.", "The cut isn't flat, but goes round some atoms.", "The cut breaks 15.1 Ca–Sn (3.29 to 3.53 Å), 5.0 Ca–Ga (2.98 Å) and 5.0 Ga–Sn (2.74 Å) bonds per nm², for the two new faces together.", "The slab is bare and stoichiometric. A learned potential (PET-OMat) chose its cut and starting positions, from which r²SCAN relaxed it, with its middle held. A reconstruction may have been missed, and no other thickness was tried.", "The values leave out spin–orbit coupling."], "structure": {"cell": {"a": 4.468, "c": 17.753}, "sites": [["Ca", "2a", 0, 0, 0], ["Ca", "2b", 0, 0, 0.25], ["Ga", "4f", "1/3", "2/3", 0.1665], ["Sn", "4f", "1/3", "2/3", 0.6146]], "relaxed_in": "r²SCAN", "starting_structure": "a calculated one from the Materials Project", "slab": {"atoms": 36, "thickness_A": 11.6, "surface_cell": {"a": 4.47, "b": 17.75, "gamma": 90.0}}}, "values": {"surface_energy_J_per_m2": 0.93, "work_function_eV": 3.36, "tensile_surface_stress_averaged_over_directions_N_per_m": 1.0, "outer_atoms_move_out_from_slab_middle_A": {"Ca": -0.21}}, "ground_state": {"method": "r²SCAN", "program": "dft", "energy_above_hull_meV_per_atom": 0, "magnetic_order": "none"}, "notes_on_the_results": {"notes": ["Another cut of this face gives 0.95 J/m²."]}, "run_times": {"this_property": ["The learned potential PET-OMat, first guess at the structure, which DFT may not use (12 atoms): 15 s on 4 vCPUs (AMD EPYC).", "The learned potential PET-OMat, screening and relaxations of candidate slabs, 3 runs (at most 112 atoms): from 31 s (1 face) to 5.2 min (14 faces) on 16 vCPUs (AMD EPYC), summing to 6.6 min.", "r²SCAN relaxation in a fixed cell, 4 runs (cell with vacuum): from 66 s (36 atoms, 27 k-points, 5 steps) to 2.2 min (48 atoms, 18 k-points, 7 steps) on 16 vCPUs (AMD EPYC), summing to 6.4 min.", "r²SCAN single point, 7 runs: from 41 s (24 atoms, 91 k-points, cell with vacuum) to 1.9 min (36 atoms, 52 k-points, cell with vacuum) on 16 vCPUs (AMD EPYC), summing to 7.9 min.", "r²SCAN single point with band energies (24 atoms, 91 k-points, bands at 26 k-points, cell with vacuum): 54 s on 16 vCPUs (AMD EPYC).", "Together these used 5.8 vCPU-hours.", "These runs were for 4 cuts of its faces together."]}}